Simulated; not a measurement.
{"material": "amorphous Al₂O₃", "defect": "Zn in place of Al", "method": "These results are calculated by density functional theory, in the hybrid HSE06 unless a key names another functional. The film is modelled by 6 periodic cells, with no surface, which were chosen from 8 for a low energy and a wide gap. First the learned potential PET-MAD-S 1.6 quenched them from the melt at about 60 K/ps, with springs to keep hot anions from pairing. r²SCAN then aged each by keeping whichever of over 100 local disturbances lowered it, and r²SCAN+rVV10 relaxed it to zero stress. Plain r²SCAN then relaxed its atoms once more. Each site is a random Al atom of a cell. The film only relaxes about the defect, and isn't melted or annealed with it, so an impurity that was there during growth may be bonded otherwise. Our plane-wave PAW DFT code relaxed each charge at fixed volume and spin, first in r²SCAN (500 eV) from distorted starts and from the neighbouring charges' structures, and then in HSE06 (450 eV) from the best of those, at the k-point (¼, ¼, ¼), with Γ too for the band edges. Spin–orbit coupling and zero-point motion are left out. Charged cells have Kumagai and Oba's correction, and vertical levels that of Gake et al., both in our own code, with the film's dielectric constants from perturbation theory in r²SCAN, at Γ in one to three of its cells.", "known_error": "In our tests, mostly on vacancies, H and main-group guests in oxides and nitrides, a site's thermodynamic level in HSE06 moved by 0.05 eV in VASP at the same structures (root mean square), by 0.2 in a cell four times as large, and by 0.2 with 60% more starts, which moved a mean of six sites by 0.1. Most hardly moved, and a few by 1 eV or more. Those starts moved HSE06's vertical levels by 0.4 eV, and formation energies in both HSE06 and r²SCAN by 0.2, apart from two sites in Si₃N₄. Where we compared them, HSE06's gaps of such cells lay from about 1.5 eV under measured ones (SiO₂ and AlN) to about 1 over (Nb₂O₅), so whether a level near an edge is in a real film's gap isn't settled.", "check_against_measurements": "In HSE06, eleven vertical levels in amorphous oxides were 0.9 eV from measured absorption, photoemission and detrapping energies (root mean square), which misses our bar of 0.6, though an absorption also has the attraction that these leave out. The error in a change was 1.2 eV, against 2.1 for predicting none. HSE06's thermodynamic levels in two silicate glasses failed against redox potentials in melts: under 80% of pairs were in order, and changes were worse than predicting none. A melt compensates each charge and these cells don't, and the errors follow the defect's charge, by about 1 eV for each unit.", "definitions": "A level is the Fermi level at which two relaxed charges are equal in energy, whatever barrier lies between them. A vertical level keeps the atoms of its first charge, and has no attraction between electron and hole. Each method's edges are its own highest filled and lowest empty levels of the same cell with nothing added. They can be tail states, and they and the film's own traps can lie on the miscoordinated atoms that a fast quench leaves. U is the level at which a charge gains an electron less that at which it loses one. It is given only at sites where every carrier is on or beside the defect, and the spin on the Zn changes in both steps with no bond between anions made or broken, so its mean needn't be the difference of the mean levels. A carrier counts as spread if under about half of it lies in a sphere of 15 atoms' volume. So small a cell can't hold a shallow, hydrogen-like state. A state with no unpaired electron is spin-restricted. Each method has its own state of each charge, which is the lowest that it found, except that one with a spread carrier has to be 0.7 eV lower to count, and one with a carrier trapped elsewhere 0.5 eV. Charges that weren't tried can be lower, as the film itself can trap further carriers. A bond is any contact within 0.45 Å of the covalent radii's sum that no third atom bridges at over 80°. Formation energies have the Fermi level at the method's own valence edge, and exchange atoms with hcp Zn and fcc Al. They leave out what the glass itself gained, where undoing the defect shows a gain. If the Zn held all the change, its formal valence would be the charge plus 3. An atom's spin or share is that in its Voronoi cell.", "charges_tried": ["0", "−1"], "site": "3 of 6", "place_angstrom": [0.95, 1.42, 2.79], "bonds_of_the_Al_that_was_there_in_r2scan": "O at 1.73, O at 1.75, O at 1.77, O at 1.80 Å", "the_host_cells_atoms_by_number_of_bonds_in_r2scan": {"Al": {"4": 24, "5": 19, "6": 1}, "O": {"2": 4, "3": 59, "4": 3}}, "structure_before_relaxing_made_from_the_r2scan_host": {"lattice_angstrom": [[10.36, -0.039, 0.271], [-0.034, 10.699, -0.003], [0.277, 0.0, 10.578]], "positions_angstrom": {"Al1": [6.64, 3.49, 2.89], "Al2": [4.87, 0.6, 7.61], "Al3": [2.27, 4.06, 1.76], "Al4": [3.29, 3.56, 9.6], "Al5": [0.26, 8.84, 6.88], "Al6": [3.86, 2.22, 3.16], "Al7": [3.17, 7.87, 3.93], "Al8": [5.97, -0.2, 2.23], "Al9": [10.06, 8.43, 10.14], "Al10": [8.07, 2.17, 9.55], "Al11": [4.71, -0.04, 4.65], "Al12": [8.14, 10.13, 8.16], "Al13": [0.46, 6.26, 5.13], "Al14": [3.46, 5.35, 4.43], "Al15": [5.37, 5.02, 0.51], "Al16": [1.55, 4.8, 7.58], "Al17": [7.13, 4.72, 5.48], "Al18": [10.1, 0.79, 10.67], "Al19": [1.89, 7.46, 0.78], "Al20": [8.29, 7.27, 4.02], "Al21": [7.85, 9.95, 4.78], "Al22": [5.95, 6.98, 3.01], "Al23": [2.87, 0.37, 9.79], "Al24": [0.23, 5.87, 2.11], "Al25": [1.54, 1.74, 7.71], "Al26": [4.91, 2.13, 0.48], "Al27": [2.73, 7.64, 8.69], "Al28": [7.89, 6.03, 0.9], "Al29": [6.01, 8.45, 6.64], "Al30": [8.56, 1.35, 2.71], "Al31": [9.77, 3.57, 4.16], "Al32": [2.48, 9.98, 6.29], "Al33": [5.62, 10.11, 9.77], "Al34": [4.57, 7.96, 0.97], "Al35": [2.71, 10.08, 2.18], "Al36": [9.54, 3.67, 7.27], "Al37": [4.51, 5.61, 7.4], "Al38": [10.14, 9.27, 2.44], "Al39": [4.81, 3.06, 5.75], "Al40": [7.15, 7.49, 9.43], "Al41": [9.93, 0.85, 5.75], "Al42": [10.46, 4.06, 10.46], "Al43": [6.22, 3.58, 8.28], "O44": [9.73, 6.1, 3.99], "O45": [8.01, 3.18, 8.09], "O46": [0.76, 10.31, 5.93], "O47": [9.71, 9.16, 8.56], "O48": [5.12, 10.07, 6.33], "O49": [7.03, 6.0, 4.34], "O50": [5.39, 2.39, 2.24], "O51": [5.5, 8.72, 2.36], "O52": [8.98, 8.91, 3.73], "O53": [2.1, 6.56, 4.51], "O54": [1.24, 0.91, 9.28], "O55": [1.8, 3.81, 10.6], "O56": [6.08, 3.57, 4.6], "O57": [1.96, 5.85, 1.54], "O58": [8.75, 4.0, 5.64], "O59": [3.99, 3.88, 0.65], "O60": [2.33, 10.07, 0.54], "O61": [8.89, 0.64, 4.27], "O62": [9.52, 5.29, 1.0], "O63": [4.83, 7.33, 7.3], "O64": [8.72, 0.54, 9.47], "O65": [9.81, 9.76, 0.74], "O66": [3.24, 9.4, 4.8], "O67": [7.5, 0.5, 1.72], "O68": [6.82, 5.84, 10.0], "O69": [4.52, 6.76, 4.11], "O70": [0.61, 4.18, 2.72], "O71": [6.48, 0.24, 8.48], "O72": [6.27, 4.9, 6.99], "O73": [6.35, -0.06, 4.04], "O74": [3.4, 4.04, 3.31], "O75": [10.36, 2.04, 7.15], "O76": [5.26, 6.37, 12.15], "O77": [8.5, 10.51, 6.46], "O78": [2.94, 0.8, 7.09], "O79": [3.82, 1.87, 9.85], "O80": [7.62, 7.09, 2.31], "O81": [2.41, 2.12, 2.14], "O82": [4.13, 1.72, 4.85], "O83": [1.13, 10.33, 2.92], "O84": [2.72, 6.01, 7.96], "O85": [10.08, 7.45, 6.29], "O86": [6.79, 4.61, 1.56], "O87": [3.88, 4.59, 5.97], "O88": [6.04, 8.53, 10.32], "O89": [5.19, 0.34, 0.63], "O90": [4.09, 0.24, 2.92], "O91": [7.08, 8.35, 5.21], "O92": [0.41, 2.14, 4.32], "O93": [2.04, 8.68, 7.39], "O94": [2.98, 8.29, 2.2], "O95": [10.09, 1.34, 1.84], "O96": [8.33, 3.04, 3.17], "O97": [6.45, 2.78, 9.97], "O98": [4.09, 10.17, 8.88], "O99": [7.21, 8.49, 7.98], "O100": [10.36, 4.52, 8.72], "O101": [8.67, 7.4, 10.3], "O102": [3.35, 7.56, -0.3], "O103": [0.7, 4.76, 6.04], "O104": [5.34, 2.32, 7.24], "O105": [2.33, 3.29, 8.04], "O106": [1.25, 7.65, 9.76], "O107": [4.68, 4.48, 8.83], "O108": [9.48, 2.62, 10.47], "O109": [10.73, 7.66, 2.03], "Zn110": [0.95, 1.42, 2.79]}}, "gap_in_hse06_ev": 5.53, "gap_in_r2scan_ev": 4.41, "levels": [{"charges": "0/−1", "above_valence_edge_in_hse06_ev": 0.91, "below_conduction_edge_in_hse06_ev": 4.62, "above_valence_edge_in_r2scan_ev": 0.24, "notes_on_hse06": ["Here the spin changes on the atoms beside the Zn, and hardly on the Zn itself."]}], "vertical_levels": [{"from_charge": "0", "to_charge": "−1", "above_valence_edge_in_hse06_ev": 2.85, "below_conduction_edge_in_hse06_ev": 2.67}], "states_in_hse06": [{"charge": "0", "unpaired_electrons": 1, "carriers": "on or beside the defect", "lowest_of_the_charges_tried_at_fermi_levels": "below 0.91 eV", "formation_energy_in_r2scan_ev": 6.08, "bonds_of_the_added_Zn": "O at 1.87, O at 1.88, O at 1.98, O at 1.99 Å", "atoms_with_most_spin": [{"atom": "O92", "spin": 0.65, "from_the_added_atom_angstrom": 2.0, "bonds": "Al at 1.89, Al at 1.89, Zn at 1.99 Å"}, {"atom": "O61", "spin": 0.29, "from_the_added_atom_angstrom": 2.8, "bonds": "Al at 1.78, Al at 1.86, Al at 1.91 Å"}], "unpaired_electrons_tried_in_either_method": [1], "starts": {"HSE06": 3, "r²SCAN": 8}, "largest_force_ev_per_angstrom": 0.015, "relaxed_positions_of_atoms_that_moved_over_0.15_angstrom": {"Al31": [9.67, 3.72, 4.13], "O81": [2.58, 2.18, 1.99], "O83": [1.13, 10.17, 2.96], "O92": [0.15, 2.16, 4.39]}}, {"charge": "−1", "unpaired_electrons": 0, "lowest_of_the_charges_tried_at_fermi_levels": "above 0.91 eV", "formation_energy_in_r2scan_ev": 6.32, "correction_included_in_hse06_ev": 0.2, "bonds_of_the_added_Zn": "O at 1.90, O at 1.91, O at 1.92, O at 2.00 Å", "unpaired_electrons_tried_in_either_method": [0], "starts": {"HSE06": 1, "r²SCAN": 7}, "largest_force_ev_per_angstrom": 0.035, "relaxed_positions_of_atoms_that_moved_over_0.15_angstrom": {"O81": [2.55, 2.17, 1.99], "O83": [1.14, 10.13, 2.96], "O92": [0.38, 2.21, 4.5]}}]}